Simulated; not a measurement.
{"step": "BHN(CH3)2* → BN(CH3)2* + H*", "face": "W(110)", "about": "Part of a network of reactions for the thermal atomic layer deposition of W on itself. The slab was cut from the crystal at rev-vdW-DF2's lattice (a = 3.172 Å), and is 6.7 Å thick, with its lowest 50% of atoms held. In rev-vdW-DF2's tests of this slab with Cl, CO and an adatom, a finer k-mesh than the energies' moved an energy of adsorption by up to 0.04 eV (2.1%), a wider cell (where the site was the same) by 0.010 eV (0.5%), and more held layers by 0.02 eV (0.8%), where the percentages are of those energies' mean size.", "method": "Plane-wave PAW DFT in our DFT code. rev-vdW-DF2 made the structures and vibrations, from starts that learned potentials proposed, and r²SCAN+rVV10, optB88-vdW and RPBE are single points on those structures. optB88-vdW is close kin to rev-vdW-DF2, so their agreement shows little, and RPBE has no dispersion, so it binds large fragments too weakly. A star marks what is adsorbed. Each fragment is alone in its cell on a clean face, where a film that grows is crowded and rough. Energies are electronic, with no zero-point energy unless they say so. The slab is W64, with its lowest 32 atoms held, in a cell of 1.14 nm² by 25 Å, with a dipole correction. Its k-mesh is 3×3 for structures and 3×3 for energies, which are extrapolated from a Gaussian smearing of 0.2 eV. Each energy had a search for lower electronic states. rev-vdW-DF2's also tested for a magnet, and the other methods have spin only where it found one. Wavenumbers are with the slab held still, so by the reduced mass the stretch of a bond to one of its atoms is too low, by up to about half where that atom is much the lighter. Reactants and products are each at their lowest found, and apart, from runs that aren't among those timed here. Atoms count as bonded within 1.22 times the sum of their covalent radii plus 0.1 Å, and hollows of different stacking aren't told apart.", "search": "The learned potential PET-MAD began 18 scans and 40 guesses with the bonds half made, and refined the lowest, which it also tried at 24 other places. Another learned potential climbed from 32 copies of the lowest tops. DFT tried 3 of the lowest paths, and a lower one may exist. Moves between sites and conformers are taken to be faster than the step. One calculator jumped between all these structures, which is the likely cause of any warning on its trajectory's energy.", "known_errors": ["Against 15 barriers of small molecules on Ru, Rh, Ir and NiAl, derived from measurements (three are those of functionals that match molecular beams, one of them RPBE), the mean absolute error was 0.41 eV (46% of the mean size) in rev-vdW-DF2, 0.50 (55%) in r²SCAN+rVV10, 0.35 (39%) in optB88-vdW and 0.16 (18%) in RPBE. On average rev-vdW-DF2 put the 7 from the gas 0.56 eV (77%) too low, the 5 splittings on the surface 0.29 eV (31%) too low and the 3 recombinations 0.28 eV (22%) too high. In rev-vdW-DF2, 29 differences between them of over 0.2 eV (0.87 on average) were 58% off, and 86% had the right sign. So rev-vdW-DF2 missed our pass mark (0.2 eV and 25%, with differences under 50% off and 85% right in sign). RPBE met it. Trends between faces are barely tested. No measured case had a halogen, a precursor or a large ligand, or was on Mo or a silicide.", "A random 162 steps were searched again on PET-MAD alone, about three times as hard and from another seed. In rev-vdW-DF2 its top was over 0.1 eV lower (about 14% of a typical barrier) in 24, and that much higher in 11. Only 10 of the lower ones were converged saddles that lead to the products, and those were at most 0.5 eV lower.", "As a test of the program alone, VASP made r²SCAN+rVV10 single points on the same structures for 1099 steps of smaller fragments without spin. Its barriers differed from our DFT code's by a mean 0.004 eV (0.6% of their mean size), and by at most 0.03."], "outcome": "The top is a saddle that was converged on DFT's forces, with a negative curvature along its mode. DFT relaxations from its two sides gave the structures before and after it. Those could stop at 0.05 eV/Å, so either may be a shelf and no true minimum.", "top_above_the_reactants_eV": {"rev-vdW-DF2": 0.38, "r²SCAN+rVV10": 0.34, "optB88-vdW": 0.41, "RPBE": 0.38, "range": "0.07 eV, 19% of their mean size (0.07 eV without RPBE)"}, "reaction_energy_eV": {"rev-vdW-DF2": -0.1, "r²SCAN+rVV10": -0.19, "optB88-vdW": -0.08, "RPBE": -0.12, "range": "0.11 eV, 90% of their mean size (0.11 eV without RPBE)", "signs": "agree"}, "rates": {"about": "By transition-state theory, at kT/h over the highest in free energy of the top and the two sides, with no tunnelling, diffusion or count of equivalent paths. Where two fragments meet, a constant is per site, and is to be multiplied by both coverages. The adsorbate's atoms vibrate harmonically on a rigid slab, with imaginary modes and those under 50 cm⁻¹ raised to that, which understates the entropy of what is loosely bound.", "°C": [200, 300, 400], "forward": {"rev-vdW-DF2_zero_point_change_to_the_top_eV": -0.1, "rev-vdW-DF2_prefactor_over_the_top_at_300_°C_per_s": "1.0e+13", "log10_rate_constant_per_s": {"rev-vdW-DF2": [9.9, 10.5, 11.0], "r²SCAN+rVV10": [10.3, 10.8, 11.2], "optB88-vdW": [9.6, 10.2, 10.7], "RPBE": [9.9, 10.5, 11.0], "range": [0.7, 0.6, 0.5], "range_without_RPBE": [0.7, 0.6, 0.5]}}, "backward": {"rev-vdW-DF2_zero_point_change_to_the_top_eV": -0.05, "rev-vdW-DF2_prefactor_over_the_top_at_300_°C_per_s": "1.0e+13", "log10_rate_constant_per_s": {"rev-vdW-DF2": [8.4, 9.3, 9.9], "r²SCAN+rVV10": [7.8, 8.7, 9.4], "optB88-vdW": [8.2, 9.1, 9.7], "RPBE": [8.1, 9.0, 9.7], "range": [0.6, 0.6, 0.5], "range_without_RPBE": [0.6, 0.6, 0.5]}}}, "in_rev-vdW-DF2": {"apart": {"BHN(CH3)2*": "B to 3 W; H to 1 W; N to 1 W", "BN(CH3)2*": "B to 4 W; N to 1 W", "H*": "H to 3 W"}, "along_the_path": {"before": {"eV_against_the_top_on_the_structures_mesh": -0.38, "parting_B1–H2_Å": 1.3, "bonded": "B to 3 W; H to 1 W; N to 1 W"}, "top": {"eV_against_the_top_on_the_structures_mesh": 0.0, "parting_B1–H2_Å": 1.81, "bonded": "B to 3 W; H to 1 W; N to 1 W"}, "after": {"eV_against_the_top_on_the_structures_mesh": -0.29, "parting_B1–H2_Å": 2.63, "bonded": "B to 3 W; H to 2 W; N to 1 W"}}, "at_the_top": {"bonds_to_the_slab_Å": {"B1–W(s)": [2.14, 2.25, 2.47], "H2–W(s)": [1.85], "N3–W(s)": [2.43]}, "own_bonds_Å": {"B1–N3": 1.46, "N3–C4": 1.48, "N3–C8": 1.48}, "bader_charge_e": -0.75, "bader_charges_e": {"B1": 0.29, "N3": -1.42, "C4": 0.3, "C8": 0.31}, "work_function_eV": {"clean": 5.02, "with_it": 4.25}, "d_band_centre_of_the_bonded_atoms_when_clean_eV": 0.0, "largest_move_of_a_slab_atom_Å": 0.07, "wavenumbers_cm-1": "715i 76 96 104 202 210 222 231 362 418 445 510 520 841 1006 1061 1071 1118 1125 1283 1380 1400 1412 1426 1435 1448 1538 2895 2908 2963 2982 2989 3014", "structure_Å": "B1 0.00 0.00 1.51; H2 1.81 0.15 1.47; N3 -0.43 -1.06 2.41; C4 -1.65 -0.87 3.24; H5 -1.37 -0.43 4.21; H6 -2.35 -0.20 2.72; H7 -2.14 -1.84 3.40; C8 0.54 -1.87 3.17; H9 0.12 -2.86 3.38; H10 0.79 -1.37 4.12; H11 1.47 -2.01 2.59; W(s) -0.76 -1.53 0.05; W(s) -1.63 1.12 0.04; W(s) 1.10 1.12 0.05"}}, "run_times": ["a search for a fragment's poses with the learned potential PET-MAD (75 atoms): 338 s on 16 vCPUs (Intel Xeon).", "a search for a step's saddles with the learned potential PET-MAD (75 atoms): 572 s on 16 vCPUs (Intel Xeon).", "rev-vdW-DF2 search for a saddle and its ends in our DFT code, with the learned potential PET-MAD choosing the steps (75 atoms): 6,156 s on 16 vCPUs (Intel Xeon).", "rev-vdW-DF2 relaxation of a slab in our DFT code (64 atoms): 78 s on 16 vCPUs (Intel Xeon).", "rev-vdW-DF2 single point on a slab in our DFT code, with a search for lower electronic states, 3 runs (64 to 75 atoms): 122 to 1,240 s each on 16 vCPUs (AMD EPYC, Intel Xeon).", "r²SCAN+rVV10 single point on a slab in our DFT code, with a search for lower electronic states, 2 runs (64 to 75 atoms): 151 to 178 s each on 16 vCPUs (AMD EPYC).", "optB88-vdW single point on a slab in our DFT code, with a search for lower electronic states, 2 runs (64 to 75 atoms): 45 to 118 s each on 16 vCPUs (AMD EPYC).", "RPBE single point on a slab in our DFT code, with a search for lower electronic states, 2 runs (64 to 75 atoms): 29 to 64 s each on 16 vCPUs (AMD EPYC).", "searches for saddles and their ends with a learned potential, and not DFT (75 atoms): 13 s on one shared H100.", "rev-vdW-DF2 force constants of an adsorbate by finite differences in our DFT code, 2 runs (75 atoms): 1,051 to 2,083 s each on 16 vCPUs (AMD EPYC, Intel Xeon)."]}